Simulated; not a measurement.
{"step": "NiO(dmap)* → NiO* + dmap*", "abbreviations": {"dmap": "1-dimethylamino-2-propoxide, C5H12NO"}, "face": "Ni(111)", "about": "Part of a network of reactions for the thermal atomic layer deposition of Ni on itself. The slab was cut from the crystal at rev-vdW-DF2's lattice (a = 3.497 Å), and is 6.1 Å thick, with its lowest 50% of atoms held. It's a magnet in rev-vdW-DF2, with up to 0.7 μB on an atom, and the learned potentials that proposed its structures take no spin. In rev-vdW-DF2's tests of this slab with Cl, CO and an adatom, a finer k-mesh than the energies' moved an energy of adsorption by up to 0.01 eV (0.8%), a wider cell (where the site was the same) by 0.007 eV (0.4%), and more held layers by 0.01 eV (0.6%), where the percentages are of those energies' mean size. r²SCAN+rVV10 makes the clean slab a stronger magnet than rev-vdW-DF2 does (0.81 μB an atom against 0.65), and can stand apart on it: counted from CH₄ and H₂, it puts a C atom 0.48 eV higher, against at most 0.13 on the pure metals without spin.", "method": "Plane-wave PAW DFT in our DFT code. rev-vdW-DF2 made the structures and vibrations, from starts that learned potentials proposed, and r²SCAN+rVV10, optB88-vdW and RPBE are single points on those structures. optB88-vdW is close kin to rev-vdW-DF2, so their agreement shows little, and RPBE has no dispersion, so it binds large fragments too weakly. A star marks what is adsorbed. Each fragment is alone in its cell on a clean face, where a film that grows is crowded and rough. Energies are electronic, with no zero-point energy unless they say so. The slab is Ni64, with its lowest 32 atoms held, in a cell of 0.85 nm² by 25 Å, with a dipole correction. Its k-mesh is 2×2 shifted for structures and 3×3 shifted for energies, which are extrapolated from a Gaussian smearing of 0.2 eV. Each energy had a search for lower electronic states. rev-vdW-DF2's also tested for a magnet, and the other methods have spin only where it found one. Wavenumbers are with the slab held still, so by the reduced mass the stretch of a bond to one of its atoms is too low, by up to about half where that atom is much the lighter. Reactants and products are each at their lowest found, and apart, from runs that aren't among those timed here. Atoms count as bonded within 1.22 times the sum of their covalent radii plus 0.1 Å, and hollows of different stacking aren't told apart.", "search": "The learned potential PET-MAD began 32 scans, and refined the lowest, which it also tried at 24 other places. Another learned potential climbed from 32 copies of the lowest tops. DFT tried 2 of the lowest paths, and a lower one may exist. Moves between sites and conformers are taken to be faster than the step. One calculator jumped between all these structures, which is the likely cause of any warning on its trajectory's energy.", "known_errors": ["Against 15 barriers of small molecules on Ru, Rh, Ir and NiAl, derived from measurements (three are those of functionals that match molecular beams, one of them RPBE), the mean absolute error was 0.41 eV (46% of the mean size) in rev-vdW-DF2, 0.50 (55%) in r²SCAN+rVV10, 0.35 (39%) in optB88-vdW and 0.16 (18%) in RPBE. On average rev-vdW-DF2 put the 7 from the gas 0.56 eV (77%) too low, the 5 splittings on the surface 0.29 eV (31%) too low and the 3 recombinations 0.28 eV (22%) too high. In rev-vdW-DF2, 29 differences between them of over 0.2 eV (0.87 on average) were 58% off, and 86% had the right sign. So rev-vdW-DF2 missed our pass mark (0.2 eV and 25%, with differences under 50% off and 85% right in sign). RPBE met it. Trends between faces are barely tested. No measured case had a halogen, a precursor or a large ligand, or was on Mo or a silicide.", "In all 26 whole reactions that were checked against tabulated enthalpies (of metal halides, carbonyls and RuO₄), all four methods put the way from the gaseous precursor to the film too far uphill, by a mean 1.6 to 1.9 eV a molecule (47% to 57% of the mean size). Their spread doesn't show this error, and how it's shared among the steps is unknown.", "A random 162 steps were searched again on PET-MAD alone, about three times as hard and from another seed. In rev-vdW-DF2 its top was over 0.1 eV lower (about 14% of a typical barrier) in 24, and that much higher in 11. Only 10 of the lower ones were converged saddles that lead to the products, and those were at most 0.5 eV lower.", "As a test of the program alone, VASP made r²SCAN+rVV10 single points on the same structures for 1099 steps of smaller fragments without spin. Its barriers differed from our DFT code's by a mean 0.004 eV (0.6% of their mean size), and by at most 0.03."], "outcome": "The top is a saddle that was converged on DFT's forces, with a negative curvature along its mode. DFT relaxations from its two sides gave the structures before and after it. Those could stop at 0.05 eV/Å, so either may be a shelf and no true minimum. It's the highest point of a path of several stages, not all of which DFT followed.", "top_above_the_reactants_eV": {"rev-vdW-DF2": 1.17, "r²SCAN+rVV10": 1.17, "optB88-vdW": 1.17, "RPBE": 1.53, "range": "0.36 eV, 29% of their mean size (0.00 eV without RPBE)"}, "reaction_energy_eV": {"rev-vdW-DF2": 0.64, "r²SCAN+rVV10": 0.51, "optB88-vdW": 0.66, "RPBE": 1.03, "range": "0.52 eV, 73% of their mean size (0.15 eV without RPBE)", "signs": "agree"}, "rates": {"about": "By transition-state theory, at kT/h over the highest in free energy of the top and the two sides, with no tunnelling, diffusion or count of equivalent paths. Where two fragments meet, a constant is per site, and is to be multiplied by both coverages. The adsorbate's atoms vibrate harmonically on a rigid slab, with imaginary modes and those under 50 cm⁻¹ raised to that, which understates the entropy of what is loosely bound.", "°C": [200, 300, 400], "forward": {"rev-vdW-DF2_zero_point_change_to_the_top_eV": -0.04, "rev-vdW-DF2_prefactor_over_the_top_at_300_°C_per_s": "2.2e+12", "log10_rate_constant_per_s": {"rev-vdW-DF2": [0.3, 2.4, 3.9], "r²SCAN+rVV10": [0.2, 2.4, 3.9], "optB88-vdW": [0.3, 2.4, 3.9], "RPBE": [-3.6, -0.8, 1.2], "range": [3.9, 3.2, 2.7], "range_without_RPBE": [0.1, 0.0, 0.0]}}, "backward": {"rev-vdW-DF2_zero_point_change_to_the_top_eV": -0.03, "rev-vdW-DF2_prefactor_over_the_top_at_300_°C_per_s": "3.5e+12", "log10_rate_constant_per_s": {"rev-vdW-DF2": [7.3, 8.2, 8.9], "r²SCAN+rVV10": [5.8, 7.0, 7.8], "optB88-vdW": [7.4, 8.3, 9.0], "RPBE": [7.4, 8.3, 9.0], "range": [1.6, 1.3, 1.2], "range_without_RPBE": [1.6, 1.3, 1.2]}}}, "in_rev-vdW-DF2": {"apart": {"NiO(dmap)*": "Ni to 3 Ni; O to 1 Ni; O to 3 Ni", "NiO*": "Ni to 3 Ni; O to 3 Ni", "dmap*": "O to 3 Ni; N to 1 Ni"}, "along_the_path": {"before": {"eV_against_the_top_on_the_structures_mesh": -0.62, "parting_Ni1–O8_Å": 1.89, "bonded": "Ni to 3 Ni; O to 1 Ni; N to 1 Ni; O to 3 Ni"}, "top": {"eV_against_the_top_on_the_structures_mesh": 0.0, "parting_Ni1–O8_Å": 3.01, "bonded": "Ni to 3 Ni; O to 2 Ni; N to 1 Ni; O to 3 Ni"}, "after": {"eV_against_the_top_on_the_structures_mesh": -0.02, "parting_Ni1–O8_Å": 3.39, "bonded": "Ni to 4 Ni; O to 2 Ni; N to 1 Ni; O to 3 Ni"}}, "at_the_top": {"bonds_to_the_slab_Å": {"Ni1–Ni(s)": [2.25, 2.38, 2.55], "O8–Ni(s)": [1.95, 1.96], "N12–Ni(s)": [2.17], "O21–Ni(s)": [1.9, 1.93, 1.93]}, "own_bonds_Å": {"C2–C6": 1.52, "C6–O8": 1.43, "C6–C9": 1.53, "C9–N12": 1.49, "N12–C13": 1.48, "N12–C17": 1.49, "Ni1–O21": 1.84}, "bader_charge_e": -1.08, "bader_charges_e": {"Ni1": 0.34, "C2": 0.02, "C6": 0.49, "O8": -1.02, "C9": 0.29, "N12": -0.91, "C13": 0.28, "C17": 0.28, "O21": -0.94}, "work_function_eV": {"clean": 5.33, "with_it": 3.71}, "d_band_centre_of_the_bonded_atoms_when_clean_eV": -1.46, "moment_of_the_cell_μB": {"clean": 41.45, "with_it": 42.06}, "largest_move_of_a_slab_atom_Å": 0.28, "wavenumbers_cm-1": "22 62 70 94 105 139 159 187 196 203 211 241 267 285 291 325 350 392 425 455 463 464 537 546 818 851 903 904 972 991 1033 1070 1077 1102 1138 1154 1206 1259 1264 1301 1343 1354 1378 1399 1412 1418 1424 1427 1435 1440 1440 2707 2868 2871 2879 2930 2965 2969 2972 2997 3005 3009 3013", "structure_Å": "Ni1 0.00 0.00 1.82; C2 1.64 -3.58 3.70; H3 1.37 -2.63 4.18; H4 1.66 -4.38 4.46; H5 2.65 -3.48 3.27; C6 0.65 -3.91 2.59; H7 0.94 -4.90 2.15; O8 0.75 -2.90 1.58; C9 -0.79 -3.98 3.09; H10 -0.81 -4.17 4.18; H11 -1.25 -2.99 2.91; N12 -1.66 -5.00 2.44; C13 -1.26 -6.34 2.94; H14 -0.24 -6.59 2.61; H15 -1.31 -6.36 4.05; H16 -1.95 -7.10 2.53; C17 -3.04 -4.75 2.92; H18 -3.38 -3.76 2.58; H19 -3.72 -5.51 2.52; H20 -3.07 -4.78 4.03; O21 -1.63 0.69 1.32; Ni(s) -1.71 -0.75 0.08; Ni(s) 0.87 -0.71 -0.13; Ni(s) -0.44 1.51 0.03; Ni(s) -0.45 -2.85 0.05; Ni(s) 2.04 -2.86 0.10; Ni(s) -1.68 -5.01 0.28; Ni(s) -2.94 1.42 0.11"}}, "doubts": ["Some of these results are doubtful; see the notes after them."], "notes_on_the_results": {"doubts": ["On a rigid slab the saddle has no imaginary mode, so its lowest one is left out of the rates."]}, "run_times": ["a search for a fragment's poses with the learned potential PET-MAD (85 atoms): 699 s on 16 vCPUs (AMD EPYC).", "a search for a step's saddles with the learned potential PET-MAD (85 atoms): 2,798 s on 16 vCPUs (AMD EPYC).", "rev-vdW-DF2 search for a saddle and its ends in our DFT code, with the learned potential PET-MAD choosing the steps (85 atoms): 1,025 s on 16 vCPUs (AMD EPYC).", "rev-vdW-DF2 relaxation of a slab in our DFT code (64 atoms): 78 s on 16 vCPUs (AMD EPYC).", "rev-vdW-DF2 single point on a slab in our DFT code, with a search for lower electronic states, 3 runs (64 to 85 atoms): 123 to 416 s each on 16 vCPUs (AMD EPYC, Intel Xeon).", "r²SCAN+rVV10 single point on a slab in our DFT code, with a search for lower electronic states, 2 runs (64 to 85 atoms): 768 to 859 s each on 16 vCPUs (AMD EPYC).", "optB88-vdW single point on a slab in our DFT code, with a search for lower electronic states, 2 runs (64 to 85 atoms): 463 to 490 s each on 16 vCPUs (Intel Xeon).", "RPBE single point on a slab in our DFT code, with a search for lower electronic states, 2 runs (64 to 85 atoms): 148 to 187 s each on 16 vCPUs (AMD EPYC, Intel Xeon).", "searches for saddles and their ends with a learned potential, and not DFT (85 atoms): 24 s on one shared H100.", "rev-vdW-DF2 force constants of an adsorbate by finite differences in our DFT code, 4 runs (85 atoms): 853 to 2,799 s each on 16 vCPUs (Intel Xeon)."]}